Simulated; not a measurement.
{"reaction": "AlCl3(CO) → AlCl3 + CO", "what": "Loss of CO from carbonyltrichloroaluminium as a neutral molecule, in the gas", "ligands": {"CO": "carbonyl"}, "about": "Each species is calculated as one uncharged molecule in vacuum, in its lowest form found, whatever its form in a real solid, liquid or vapour. Molecules are chosen to fill series, and some have never been made.", "series": ["Loss of CO from MCl3(CO) as a neutral molecule, in the gas", "Loss of L from AlCl3L as a neutral molecule, in the gas", "Loss of CO from Al(CO)Z3 as a neutral molecule, in the gas"], "method": {"program": "The DFT code, in Gaussian basis sets, with all electrons and scalar relativity (X2C).", "structures": "Shapes, conformers and spins were searched with the learned potential OrbMol-v2. The lowest few of each spin were then relaxed in PBE0-D3(BJ), which also gave the harmonic vibrations. That used x2c-TZVPPall on C and H, and the energies' basis on other atoms.", "energies": "Single points on those structures, each with a search for lower electronic states, in x2c-TZVPPall (quadruple zeta from K on) with added diffuse functions, and with no counterpoise correction. Open shells are unrestricted, and so is a singlet where that lowers it. Each species has the spin that is lowest in ωB97M-V, which is the main method. ωB97M(2) is a double hybrid.", "CCSD(T)": "On restricted Hartree–Fock orbitals, in x2c-TZVPPall, plus MP2's change on going to x2c-QZVPPall with added diffuse functions. Hf to Hg instead have cc-pwCVTZ-PP and cc-pwCVQZ-PP, with core potentials. The valence is correlated, with any shells just under it, and the rest is frozen. It isn't extrapolated to a complete basis.", "thermal_terms": "An ideal gas at 1 bar, of rigid rotors with PBE0-D3(BJ)'s unscaled harmonic vibrations. The entropy of modes under about 100 cm⁻¹ is damped by Grimme's formula. Only one conformer counts, so entropies and free energies of floppy molecules are rough. All the methods share these terms, and the spin–orbit shift.", "charges_and_bond_orders": "Intrinsic charges and spin populations come from the DFT code's own form of intrinsic atomic orbitals, and bond orders are Wiberg–Mayer indices in similar orbitals.", "spin_orbit_coupling": "Only degenerate radicals' first-order lowering is counted, from their PBE0 orbitals, or for a free atom from the DFT code's built-in PBE atom."}, "check_against_measurements": "On 25 measured binding enthalpies of neutral ligands (mostly CO on transition metals, and amines and ethers on group 13), ωB97M-V is off by a mean of 13 kJ/mol (12%), and misses the marks that were set beforehand. Its changes between like molecules are 52% off, and 23 of the 27 clear ones have the right sign. The other methods' mean errors are PBE0-D3(BJ) 14% (a miss), r²SCAN-D4 17% (a miss), ωB97M(2) 27% (a miss), CCSD(T) 9.9% on 18. CCSD(T)'s leaves out 2 cases with a free Cu atom or opposed spins, withheld by a rule made after this check showed that such values can be far off.", "check_of_the_search": "Of 139 random reactions that were searched again, with 2.5 times the effort and other random starts, 0 of 263 species and 2 of 32 saddles came out over 4 kJ/mol lower. The largest fall in a barrier was 41 kJ/mol (13%). The reaction enthalpies moved by a mean of 0.1 kJ/mol (0.04%). That leaves out 1 whose repeat hadn't ended.", "products_less_reactants": {"enthalpy_at_298_K_kJ_per_mol": {"ωB97M-V": 45.3, "PBE0-D3(BJ)": 55.4, "r²SCAN-D4": 56.9, "ωB97M(2)": 48.1, "CCSD(T)": 45.1}, "agreement": "The 5 values agree on its sign. They span 12 kJ/mol, or 26% of ωB97M-V's.", "its_parts_kJ_per_mol": {"ωB97M-V electronic energy": 50.5, "spin–orbit shift": 0.0, "PBE0-D3(BJ) zero-point energy": -6.2, "heating to 298 K": 0.9}, "PBE0-D3(BJ)_entropy_at_298_K_J_per_mol_K": 135, "ωB97M-V_Gibbs_energy_at_1_bar_kJ_per_mol": {"298 K": 5, "500 K": -24, "700 K": -52}, "D3(BJ)_dispersion's_part_of_PBE0's_value_kJ_per_mol": 7.1}, "the_broken_bond_in_PBE0-D3(BJ)": {"ligand": "CO", "distances_Å": {"Al–C": 2.172}, "bond_order": 0.45, "relaxed_force_constant_N_per_m": 65, "ligand's_intrinsic_charge_e": 0.23, "ligand's_Bader_charge_e": -0.02, "electronic_energy_to_part_the_unrelaxed_fragments_kJ_per_mol": 73, "their_relaxation_afterwards_kJ_per_mol": {"the rest": -12, "the ligand": 0}}, "ceilings_on_the_rate": {"method": "A rough ceiling, as no path was searched: the equilibrium constant, times the rate at which the two products would rejoin if every collision of hard spheres 5 Å across did so, and at most kT/h. A barrier to rejoining, a change of spin or the need to line up makes the real rate lower, perhaps by powers of ten. It's the forward rate alone, in the high-pressure limit, so a small molecule at a reactor's pressure can be far slower, and a surface far faster. The rates aren't checked against measurements, and an error of 10 kJ/mol changes one 8-fold at 300 °C. The methods share their entropies, whose error can be tenfold too, and isn't in the spread.", "200 °C": {"log10_of_the_rate_per_s": {"ωB97M-V": 12.1, "PBE0-D3(BJ)": 11.0, "r²SCAN-D4": 10.8, "ωB97M(2)": 11.8, "CCSD(T)": 12.1}, "spread_across_methods_in_powers_of_ten": 1.3, "in_ωB97M-V": {"set_by": "the products' parting", "ΔH_kJ_per_mol": 44, "log10_of_the_prefactor_of_exp(−ΔH/RT)_per_s": 16.9}}, "300 °C": {"log10_of_the_rate_per_s": {"ωB97M-V": 13.0, "PBE0-D3(BJ)": 12.0, "r²SCAN-D4": 11.9, "ωB97M(2)": 12.7, "CCSD(T)": 13.0}, "spread_across_methods_in_powers_of_ten": 1.1, "in_ωB97M-V": {"set_by": "the products' parting", "ΔH_kJ_per_mol": 42, "log10_of_the_prefactor_of_exp(−ΔH/RT)_per_s": 16.8}}, "400 °C": {"log10_of_the_rate_per_s": {"ωB97M-V": 13.1, "PBE0-D3(BJ)": 12.8, "r²SCAN-D4": 12.7, "ωB97M(2)": 13.1, "CCSD(T)": 13.1}, "spread_across_methods_in_powers_of_ten": 0.5, "at the cap that kT/h sets": ["ωB97M-V", "ωB97M(2)", "CCSD(T)"]}}, "species": [{"species": "AlCl3(CO)", "name": "carbonyltrichloroaluminium", "formula": "CAlCl3O", "spin": "singlet", "starts_relaxed": {"by the learned potential": 32, "by DFT, until clearly higher": 4}, "in_PBE0-D3(BJ)": {"bonds_to_the_centre": [{"ligand": "Cl", "count": 3, "distances_Å": {"Al–Cl": 2.092}, "bond_order": 0.86, "relaxed_force_constant_N_per_m": 250, "ligand's_intrinsic_charge_e": -0.38}, {"ligand": "CO", "count": 1, "distances_Å": {"Al–C": 2.172}, "bond_order": 0.45, "relaxed_force_constant_N_per_m": 65, "ligand's_intrinsic_charge_e": 0.23}], "angles_degrees": {"C–Al–Cl": [97], "Cl–Al–Cl": [118, 119]}, "centre's_charge_e": {"intrinsic": 0.92, "Bader": 2.43}, "dipole_moment_D": 2.98, "highest_filled_level_eV": -9.03, "orbital_gap_eV": 6.22, "zero_point_energy_kJ_per_mol": 32.3, "entropy_at_298_K_J_per_mol_K": 376, "strongest_harmonic_infrared_bands_[cm⁻¹,km/mol]": [[164, 19], [298, 29], [386, 20], [590, 307], [2311, 134]], "atoms_Å": "Al 0.000 0.000 0.000; Cl 0.114 -2.080 0.189; Cl -0.327 0.814 -1.899; Cl 0.958 1.182 1.435; C -2.023 0.236 0.754; O -3.062 0.357 1.142"}}, {"species": "AlCl3", "name": "aluminium trichloride", "formula": "AlCl3", "spin": "singlet", "starts_relaxed": {"by the learned potential": 16, "by DFT, until clearly higher": 3}, "in_PBE0-D3(BJ)": {"bonds_to_the_centre": [{"ligand": "Cl", "count": 3, "distances_Å": {"Al–Cl": 2.068}, "bond_order": 0.96, "relaxed_force_constant_N_per_m": 283, "ligand's_intrinsic_charge_e": -0.35}], "angles_degrees": {"Cl–Al–Cl": [120]}, "centre's_charge_e": {"intrinsic": 1.05, "Bader": 2.4}, "dipole_moment_D": 0.0, "highest_filled_level_eV": -9.4, "orbital_gap_eV": 7.9, "zero_point_energy_kJ_per_mol": 12.7, "entropy_at_298_K_J_per_mol_K": 313, "strongest_harmonic_infrared_bands_[cm⁻¹,km/mol]": [[143, 14], [202, 31], [624, 345]], "atoms_Å": "Al 0.000 0.000 0.000; Cl 0.428 1.221 -1.613; Cl 1.444 -0.356 1.436; Cl -1.870 -0.864 0.178"}}, {"species": "CO", "name": "carbon monoxide", "formula": "CO", "smiles": "[C-]#[O+]", "spin": "singlet"}], "run_times": ["search over shapes, conformers and spins, with the learned potential OrbMol-v2, 3 runs (2 to 6 atoms): 11 to 34 s each on 4 vCPUs (AMD EPYC, Intel Xeon).", "PBE0-D3(BJ) relaxations and vibrations, in the DFT code, 3 runs (2 to 6 atoms): 6 to 175 s each on 4 vCPUs (AMD EPYC).", "single points in four functionals, with PBE0's charges and bond orders, in the DFT code, 3 runs (2 to 6 atoms): 9 to 53 s each on 4 vCPUs (AMD EPYC).", "CCSD(T) in a triple-zeta basis, and MP2 in a quadruple-zeta one, in the DFT code, 2 runs (4 to 6 atoms): 6 to 25 s each on 8 vCPUs (AMD EPYC).", "CCSD(T) in a triple-zeta basis, and MP2 in a quadruple-zeta one, in the DFT code (2 atoms): 3 s on 4 vCPUs (AMD EPYC).", "PBE0-D3(BJ) single points of the two unrelaxed fragments, in the DFT code (4 atoms): 7 s on 4 vCPUs (AMD EPYC)."]}